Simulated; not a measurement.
{"material": "amorphous SiO₂/largely crystalline HfO₂ with an oxide layer of 75% Li and 25% Pb", "family": "dipole layers between amorphous silica and largely crystalline hafnia", "design": {"dopant": "Li", "codopant": "Pb", "share": 25}, "added_cations_1e14_per_cm2": {"Li": 5.44, "Pb": 1.81}, "method": "Learned potentials made this structure. NEP89 quenched the two films, and PET-MAD relaxed them, and then, with every mass set to 25 u, melted the middle of the stack at 5000 K, held it at 3200 K for 4.5 ps, cooled it to 1400 K in 9 ps and then to 100 K, and relaxed it. r²SCAN at 500 eV (PAW, Γ point, dipole correction) then relaxed it for up to 12 steps, towards 0.12 eV/Å. Atoms tagged 0 stayed where the potentials put them, and those tagged 2 moved as one body. The undoped stacks' and crystalline oxides' values were calculated beforehand in the DFT code, with the same PAW files. A threshold shift is the vacuum step of a blank, which is the same stack with a layer of HfO₂, less this stack's.", "check_against_measurements": "This method missed its check: for six elements, differences between mean shifts were 0.32 V off, where 0.25 was allowed and predicting no change gives 0.44. That supports a large change's direction, and not its size. The other quantities are unchecked. No measured shift was compared for Li. No measured shift was compared for Pb.", "limits": "There is no silicon channel, gate metal or fixed charge, and the layer was put at the interface by hand. The potentials have no explicit long-range electrostatics. PET-MAD's energies favour large dipoles more than r²SCAN's do, so it probably exaggerates differences between layers. The slab's free faces can set its gap. The melt's height is fixed by an assumed volume for each oxide, which the added thickness mostly repeats.", "note": "This is one small glass. Its step scatters from glass to glass by 0.6 to 1.2 V, depending on the layer, so only the mean of many is a prediction. A state's shares are as the DFT code divides it among the atoms, and another division would give other shares.", "zero_of_the_shifts": "The blank only adds HfO₂ to HfO₂, which should shift nothing, yet its vacuum step lies 0.26 ± 0.05 V from that of the stack with no layer, for an unknown cause. So the zero of these shifts is unsure by about that much, and those from the blank were mostly more negative than the measured ones.", "threshold_shift_of_all_cells_V": {"mean": -0.996, "standard_error": 0.079, "cells": 126, "mean_from_the_stack_with_no_layer": -0.726}, "r2SCAN": {"vacuum_step_hafnia_less_silica_eV": -0.821, "slab_gap_eV": 0.623, "highest_filled_state_shares": {"Si": 0.05, "O": 0.93, "Hf": 0.0, "Li": 0.03, "Pb": 0.0}, "lowest_empty_state_shares": {"Si": 0.02, "O": 0.59, "Hf": 0.03, "Li": 0.01, "Pb": 0.35}, "threshold_shift_V": -0.446, "largest_force_left_eV_per_angstrom": 0.088, "dopants": {"Li": {"effective_coordination_number": 2.67, "oxygen_bond_angstrom": 1.922, "share_of_its_oxygens_on_Si": 0.8, "share_of_its_oxygens_on_Hf": 0.27}, "Pb": {"effective_coordination_number": 3.73, "oxygen_bond_angstrom": 2.262, "share_of_its_oxygens_on_Si": 0.62, "share_of_its_oxygens_on_Hf": 0.5}}, "Si_O_Si_bridges": 39, "oxygens_on_one_Si": 16, "O_O_bonds": 0}, "structure_from_the_learned_potentials": {"cell_angstrom": [10.5, 10.5, 28.0], "elements": "Si O Si O O O O O O Si O O Si O O O Si O O O Si O O O Si O O O O O Si O Si Si Si Si Si Si O O O O O Si Si O O O Si O O Si O Si Si O O Si O Si O O O O Si O O O O O Si O O O O Hf O O O O Hf O O Hf O Hf Hf O O O O O Hf O Hf O Hf O Hf Hf Hf O Hf O Hf O Hf O Hf O O Hf O O Hf O Hf O O O O O O Hf Hf Hf Hf O O O O Hf O O O O O O O O O Hf O O Li O O O Li Li Li Pb O Li Pb O Li", "tags": "1101011001111011100000001111101011110001110010010010100110011011100100011222211212221212111121121112121222112221121122111211122112222222111122121111111111111", "positions_angstrom": [[1.384, 5.326, 12.651], [8.96, 2.245, 12.897], [9.562, 9.841, 6.504], [1.318, 6.811, 12.011], [8.583, 8.67, 5.896], [1.4, 4.276, 11.403], [2.655, 2.172, 10.83], [3.155, 3.699, 8.059], [9.185, 4.072, 5.799], [5.321, 5.031, 10.518], [3.422, 10.284, 10.222], [10.18, 8.501, 10.753], [6.462, 7.804, 9.566], [2.905, 9.26, 7.792], [4.929, 8.35, 9.343], [7.783, 2.095, 10.377], [3.372, 8.955, 9.334], [1.441, 1.63, 7.495], [7.373, 2.01, 5.978], [2.531, 6.176, 7.509], [7.741, 3.559, 6.43], [5.068, 5.57, 7.789], [2.299, 7.861, 5.568], [6.284, 1.317, 8.25], [2.96, 0.68, 11.517], [4.262, 1.112, 12.363], [0.22, 6.197, 9.614], [5.723, 3.602, 9.736], [9.368, 1.297, 17.196], [8.574, 0.166, 7.521], [7.561, 8.344, 18.095], [7.752, 3.458, 8.086], [2.418, 9.126, 15.389], [6.838, 2.592, 9.164], [8.88, 5.318, 12.639], [8.943, 2.68, 11.376], [7.122, 0.737, 6.994], [2.515, 6.272, 5.891], [0.587, 4.054, 7.514], [1.631, 0.253, 12.255], [8.781, 4.338, 11.279], [3.823, 5.436, 9.923], [2.121, 0.061, 5.59], [1.067, 1.28, 5.926], [8.75, 8.346, 11.603], [4.037, 5.784, 5.414], [10.129, 0.573, 5.591], [2.235, 7.99, 9.929], [3.575, 5.255, 8.343], [0.416, 9.106, 7.016], [7.977, 4.784, 13.838], [7.108, 8.424, 6.595], [2.495, 4.984, 13.729], [5.492, 5.781, 6.228], [1.964, 9.177, 6.466], [7.413, 8.553, 10.649], [8.945, 8.828, 17.362], [1.657, 3.068, 8.231], [7.347, 8.009, 8.154], [1.304, 2.986, 10.476], [8.628, 6.801, 12.124], [6.373, 9.893, 6.435], [6.36, 6.241, 10.086], [5.168, 4.623, 12.036], [0.853, 7.321, 10.502], [0.985, 2.749, 5.217], [1.237, 5.369, 5.343], [10.368, 2.232, 10.704], [6.233, 7.219, 5.962], [6.572, 4.59, 5.902], [0.334, 4.105, 5.914], [8.938, 9.369, 12.79], [7.576, 6.889, 18.858], [2.307, 8.124, 20.963], [0.544, 3.191, 22.778], [4.056, 7.01, 21.25], [5.802, 5.604, 20.764], [0.564, 1.446, 19.136], [4.043, 1.455, 19.132], [7.56, 0.384, 22.715], [5.745, 0.052, 18.702], [4.052, 3.195, 22.776], [0.55, 0.382, 22.721], [4.05, 1.76, 21.251], [2.269, 3.933, 16.995], [0.556, 7.008, 21.256], [9.358, 5.319, 18.456], [7.548, 3.194, 22.774], [5.789, 3.761, 17.136], [3.703, 8.125, 15.32], [9.778, 6.406, 16.884], [10.371, 5.06, 13.308], [9.298, 4.343, 22.351], [0.553, 9.425, 18.729], [5.721, 5.259, 18.545], [2.294, 0.347, 20.766], [9.361, 0.058, 18.697], [2.281, 6.715, 17.236], [7.481, 2.646, 17.368], [2.298, 4.342, 22.351], [2.323, 0.085, 18.658], [5.8, 2.875, 20.956], [0.533, 7.864, 17.312], [4.048, 5.634, 22.717], [0.546, 1.757, 21.249], [4.062, 8.443, 22.778], [9.076, 3.248, 14.691], [4.049, 2.835, 15.189], [5.801, 4.344, 22.345], [7.556, 8.443, 22.776], [5.806, 8.127, 20.954], [4.128, 7.827, 17.338], [0.51, 6.712, 19.142], [9.299, 5.603, 20.77], [2.259, 5.282, 18.613], [0.478, 2.592, 15.18], [9.309, 9.596, 22.347], [9.31, 8.125, 20.963], [3.992, 4.166, 18.828], [2.283, 1.422, 17.192], [7.56, 2.329, 15.383], [0.561, 8.44, 22.783], [5.343, 6.309, 16.928], [4.008, 2.711, 17.284], [0.553, 2.63, 17.277], [7.551, 1.759, 21.245], [5.809, 9.592, 22.346], [7.592, 4.31, 18.748], [6.148, 8.786, 17.398], [5.803, 0.351, 20.764], [7.547, 5.636, 22.723], [7.556, 7.01, 21.25], [4.053, 0.384, 22.72], [2.297, 2.871, 20.966], [9.304, 0.35, 20.76], [2.292, 5.599, 20.768], [4.076, 9.418, 18.792], [9.225, 3.817, 16.83], [4.068, 6.704, 19.151], [5.68, 1.24, 17.138], [0.55, 5.632, 22.728], [2.307, 9.593, 22.352], [7.56, 9.506, 19.254], [9.298, 2.878, 20.958], [10.48, 10.188, 11.894], [2.374, 9.245, 17.064], [7.516, 1.494, 19.1], [2.748, 0.036, 14.739], [2.148, 3.664, 15.058], [1.411, 1.096, 14.025], [4.284, 2.907, 11.79], [4.761, 4.991, 14.38], [0.487, 4.144, 18.748], [9.756, 8.841, 14.356], [4.937, 0.776, 14.485], [0.875, 8.546, 15.271], [9.274, 5.233, 9.559]]}, "structure_after_r2SCAN": {"cell_angstrom": [10.5, 10.5, 28.0], "elements": "Si O Si O O O O O O Si O O Si O O O Si O O O Si O O O Si O O O O O Si O Si Si Si Si Si Si O O O O O Si Si O O O Si O O Si O Si Si O O Si O Si O O O O Si O O O O O Si O O O O Hf O O O O Hf O O Hf O Hf Hf O O O O O Hf O Hf O Hf O Hf Hf Hf O Hf O Hf O Hf O Hf O O Hf O O Hf O Hf O O O O O O Hf Hf Hf Hf O O O O Hf O O O O O O O O O Hf O O Li O O O Li Li Li Pb O Li Pb O Li", "tags": "1101011001111011100000001111101011110001110010010010100110011011100100011222211212221212111121121112121222112221121122111211122112222222111122121111111111111", "positions_angstrom": [[1.316, 5.257, 12.63], [8.767, 1.98, 12.742], [9.562, 9.841, 6.504], [1.359, 6.733, 11.976], [8.583, 8.67, 5.896], [1.505, 4.159, 11.457], [2.758, 2.05, 10.907], [3.155, 3.699, 8.059], [9.185, 4.072, 5.799], [5.302, 5.003, 10.518], [3.448, 10.145, 10.308], [10.125, 8.285, 10.691], [6.445, 7.737, 9.53], [2.905, 9.26, 7.792], [4.906, 8.268, 9.304], [7.835, 1.978, 10.25], [3.363, 8.873, 9.313], [1.441, 1.63, 7.495], [7.373, 2.01, 5.978], [2.531, 6.176, 7.509], [7.741, 3.559, 6.43], [5.068, 5.57, 7.789], [2.299, 7.861, 5.568], [6.284, 1.317, 8.25], [2.927, 0.534, 11.56], [4.283, 0.861, 12.521], [0.298, 5.985, 9.61], [5.723, 3.536, 9.799], [8.786, 0.867, 17.042], [8.574, 0.166, 7.521], [7.059, 7.876, 17.947], [7.752, 3.458, 8.086], [2.135, 8.622, 15.249], [6.84, 2.577, 9.135], [8.828, 5.148, 12.589], [8.955, 2.543, 11.275], [7.122, 0.737, 6.994], [2.515, 6.272, 5.891], [0.587, 4.054, 7.514], [1.566, 0.163, 12.256], [8.793, 4.195, 11.215], [3.813, 5.418, 9.923], [2.121, 0.061, 5.59], [1.067, 1.28, 5.926], [8.701, 8.179, 11.558], [4.037, 5.784, 5.414], [10.129, 0.573, 5.591], [2.194, 7.925, 9.873], [3.575, 5.255, 8.343], [0.416, 9.106, 7.016], [7.901, 4.506, 13.735], [7.108, 8.424, 6.595], [2.312, 4.942, 13.833], [5.492, 5.781, 6.228], [1.964, 9.177, 6.466], [7.36, 8.466, 10.657], [8.42, 8.381, 17.191], [1.657, 3.068, 8.231], [7.347, 8.009, 8.154], [1.395, 2.885, 10.508], [8.514, 6.657, 12.159], [6.373, 9.893, 6.435], [6.353, 6.176, 10.056], [5.116, 4.618, 12.043], [0.859, 7.173, 10.451], [0.985, 2.749, 5.217], [1.237, 5.369, 5.343], [10.44, 2.148, 10.724], [6.233, 7.219, 5.962], [6.572, 4.59, 5.902], [0.334, 4.105, 5.914], [8.941, 9.233, 12.712], [7.09, 6.43, 18.708], [1.757, 7.648, 20.804], [-0.006, 2.715, 22.619], [3.506, 6.534, 21.09], [5.251, 5.128, 20.605], [0.005, 0.954, 18.964], [3.554, 0.966, 18.92], [7.01, -0.092, 22.556], [5.201, -0.454, 18.546], [3.502, 2.719, 22.617], [0.0, -0.094, 22.561], [3.499, 1.283, 21.092], [1.689, 3.506, 16.886], [0.006, 6.532, 21.097], [8.817, 4.912, 18.324], [6.997, 2.717, 22.615], [5.21, 3.084, 17.165], [3.357, 7.547, 15.173], [9.262, 5.962, 16.706], [10.314, 4.995, 13.233], [8.748, 3.867, 22.192], [0.068, 8.97, 18.441], [5.157, 4.691, 18.471], [1.744, -0.129, 20.607], [8.849, -0.421, 18.53], [1.781, 6.281, 17.097], [7.04, 2.242, 17.241], [1.747, 3.866, 22.192], [1.815, -0.403, 18.509], [5.249, 2.399, 20.797], [0.039, 7.373, 17.102], [3.498, 5.158, 22.558], [-0.005, 1.281, 21.09], [3.512, 7.966, 22.619], [8.56, 2.793, 14.555], [3.421, 2.479, 15.127], [5.25, 3.868, 22.186], [7.005, 7.967, 22.616], [5.256, 7.651, 20.795], [3.656, 7.339, 17.311], [-0.033, 6.269, 18.957], [8.748, 5.127, 20.611], [1.679, 4.852, 18.498], [-0.033, 2.204, 15.069], [8.758, 9.119, 22.188], [8.759, 7.649, 20.803], [3.377, 3.683, 18.757], [1.694, 0.951, 17.044], [6.897, 1.917, 15.187], [0.01, 7.964, 22.624], [4.837, 5.749, 16.84], [3.337, 2.281, 17.238], [-0.001, 2.19, 17.16], [7.001, 1.283, 21.086], [5.258, 9.116, 22.187], [7.079, 3.845, 18.606], [5.626, 8.289, 17.262], [5.253, -0.126, 20.605], [6.996, 5.16, 22.564], [7.005, 6.534, 21.091], [3.502, -0.092, 22.56], [1.747, 2.395, 20.807], [8.754, -0.126, 20.6], [1.742, 5.123, 20.609], [3.576, 8.898, 18.793], [8.676, 3.385, 16.669], [3.532, 6.193, 19.004], [4.796, 0.502, 16.702], [-0.0, 5.156, 22.569], [1.757, 9.117, 22.192], [7.031, 9.036, 19.105], [8.748, 2.401, 20.798], [10.479, 9.949, 11.76], [2.118, 8.817, 16.892], [6.853, 1.004, 18.849], [2.557, -0.464, 14.593], [1.642, 3.52, 14.954], [1.081, 0.787, 14.042], [4.459, 2.81, 11.756], [4.444, 5.342, 14.316], [-0.088, 3.69, 18.62], [9.472, 8.493, 14.242], [4.368, 0.73, 14.622], [0.568, 8.147, 15.114], [9.426, 4.953, 9.342]]}, "run_times": ["melt and quench of 2 cells with the learned potential PET-MAD, 64 runs (157 atoms): 3,296 to 5,521 s each on 4 vCPUs (AMD EPYC, Intel Xeon).", "r²SCAN relaxation, 126 runs (157 atoms): 100 to 691 s each on 16 vCPUs (AMD EPYC, Intel Xeon).", "HSE06 single point, 4 runs (157 atoms): 333 to 671 s each on 16 vCPUs (AMD EPYC, Intel Xeon)."]}